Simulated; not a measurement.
{"formula": "Li2WBr6", "space_group": "R-3", "property": "electric field gradients and quadrupole couplings", "method": {"name": "r²SCAN+U+rVV10 (U = 3 eV on W)", "program": "dft", "known_error": "In our tests on 74 crystals, none a known magnet or with a U, 83 quadrupole couplings lay typically 10% from the measured ones, but small ones can be far off, and in four salts with nearly degenerate d orbitals Fe's Mössbauer splittings were mostly 1.6 to 3 times too large."}, "notes": ["The gradients are for atoms at rest. Vzz is the tensor's principal value of largest size. A coupling is the size of eQVzz/h, for the isotope's tabulated quadrupole moment Q (Stone, IAEA, INDC(NDS)-0833, 2021).", "Spin–orbit coupling is left out, which can move the gradients at and beside W. In our tests it moved some heavy elements' by next to nothing, and Bi's in Bi₂Se₃ by over half.", "We haven't compared a gradient at W with measurement, so the known error doesn't cover it.", "The gradients are those of the magnetic state, whose order, uneven filling of the orbitals or slight distortion can give a site a gradient or an asymmetry that the structure's symmetry forbids. Where it makes a site's atoms differ, the largest is given. An NQR line leaves out the hyperfine field of that order, which would split it.", "The remaining notes are on the crystal's structure and ground state.", "The magnetic orders were compared without spin–orbit coupling, which is strong on W, and can change which is lowest.", "r²SCAN+U+rVV10 can choose the wrong magnetic order, or give one to a crystal that really has none."], "caution": "The crystal's structure or ground state is in some doubt; see the notes after the results.", "structure": {"cell": {"a": 6.597, "c": 18.393}, "sites": [["Li", "6c", 0, 0, 0.3323], ["W", "3a", 0, 0, 0], ["Br", "18f", 0.0027, 0.3183, 0.0804]], "relaxed_in": "r²SCAN+U+rVV10 (U = 3 eV on W)", "starting_structure": "a calculated one, made by putting other elements into a structure from the Materials Project or the Crystallography Open Database and relaxing it with the learned potential PET-OMat"}, "values": {"sites": {"Li": {"Vzz_1e21_V_per_m2": -0.006, "asymmetry": 0.0, "isotope": "7Li", "quadrupole_coupling_size_MHz": 0.006, "highest_NQR_line_MHz": 0.003}, "W": {"Vzz_1e21_V_per_m2": 30.2, "asymmetry": 0.0}, "Br": {"Vzz_1e21_V_per_m2": 25.5, "asymmetry": 0.24, "Vzz_axis": "towards a neighbouring W", "isotope": "79Br", "quadrupole_coupling_size_MHz": 190, "highest_NQR_line_MHz": 96.0}}}, "ground_state": {"method": "r²SCAN+U+rVV10", "program": "dft", "energy_above_hull_meV_per_atom": 0, "magnetic_order": "ferromagnetic", "kind_of_order_is_decided_in_this_method": false}, "notes_on_the_results": {"notes": ["By Löwdin's projections, Br's p orbital along the axis of Vzz holds 1.65 electrons, and the two across it 1.89 each on average. These counts move charge from anions to cations, so they compare only between sites with like neighbours, and to about 0.03 electron. In our tests such counts followed large changes of a gradient, but not always those of about 10%.", "The remaining notes are on the crystal's structure and ground state.", "The magnetic order is undecided, since the lowest states are too close to rank with confidence.", "The gap depends on the order: in r²SCAN+U+rVV10 and on the same k-points, another state, with opposed spins and no net moment, has a gap that is 0.26 eV wider.", "The electrons with a U may settle in several states, and this is the lowest that a search found in this cell.", "The gap in r²SCAN+U+rVV10 may be too narrow, but a U on Mo or W can also open a gap in a crystal that is really a metal."]}, "run_times": {"this_property": ["r²SCAN+U+rVV10 single point with electric field gradients (9 atoms, 200 k-points, spin-polarised): 21 s on 16 vCPUs (Intel Xeon).", "r²SCAN+U+rVV10 single point (9 atoms, 200 k-points, spin-polarised): 19 s on 16 vCPUs (Intel Xeon).", "Together these used 11 vCPU-minutes."]}}